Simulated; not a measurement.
{"material": "Ag(111) on PbF₂(110) (fluorite structure)", "family": "metal films on oxides and halides", "design": {"metal": "Ag(111)", "substrate": "PbF2(110)"}, "interface": "Ag(111) on PbF₂(110) (fluorite structure)", "metal_structure": "fcc", "model": "A clean film on a clean face, at 0 K. It is strained to a common cell with at least six of its atoms to a layer, and never to a smaller one or a multiple of that, even where the two lattices match, so it usually meets the face at many different sites. The work of adhesion is the work to part them, or twice the metal's surface energy if that is less. The contact angle follows from it by the Young–Dupré equation.", "method": "r²SCAN+rVV10 with PAW at 450 eV, in the DFT code. The learned potential PET-MAD searched for the face's reconstruction and the film's placing, and DFT relaxed the lowest that it found, with the ceramic's lower half held and the film's outer layers rigid. There is no dipole correction. Each material's crystal and surface energy, and an insulator's band edges, were calculated once beforehand, and aren't among this design's timed runs.", "check_against_measurements": {"summary": "The work of adhesion was compared with published wetting, mostly read at second hand (Harding 1970, Ogino 1973, Li 1992, Gladkikh 2015, and others). Nearly all is of liquid drops, whose works were divided by 0.78, the median ratio of the liquids' measured tensions to the calculated surface energies. On 46 pairs, changes were 0.73 J/m² off, against 0.84 for predicting none, but changes of substrate alone were no better than predicting none, and Fe, Co and Ni on silica came out about 1 J/m² too low. So the least change is supported only for a change of metal. A single contact angle, fitted to all pairs, does better, at 0.60. Pairs that reacted in the laboratory were left out, though some are allowed here, such as Ti on MgO. The angle was not scored, and the height and the barrier are unchecked. Three pairs that were found later, on Y₂O₃ and BaTiO₃, were missed by 0.4 to 0.6 J/m², and leave those figures nearly as they are. Only 16 of the listed crystals were compared, so the rest are unchecked, as are films of Sb, Bi and compounds.", "properties": {"work of adhesion": {"bar": "missed, with an error in a change of 0.73 J/m² where at most 0.45 was allowed, and 73% of signs right where 80% were needed", "least_change_taken_as_resolved": "0.8 J/m²"}}, "failed": {"a work of adhesion's change between two substrates": "an error in a change of 0.68 J/m², against a bar of 0.45 and 0.60 for predicting no change"}}, "warnings": ["There is no spin–orbit coupling, which weakens the bonds of metallic bismuth, and lowers the conduction edge of a compound of lead or bismuth."], "work_of_adhesion_J_per_m2": 0.47, "work_to_part_J_per_m2": 0.47, "work_to_part_before_sides_relax_J_per_m2": 0.5, "work_to_part_by_PET_MAD_J_per_m2": 0.25, "given_back_as_sides_relax_J_per_m2": {"film": 0.01, "ceramic": 0.02}, "contact_angle_degrees": 128, "metal_surface_energy_J_per_m2": 1.24, "ceramic_surface_energy_mean_of_both_faces_J_per_m2": 0.43, "first_layer_above_highest_ceramic_atom_angstrom": 2.79, "first_layer_to_nearest_ceramic_atom": {"Ag–F": {"least_angstrom": 2.72, "mean_angstrom": 3.21, "film_atoms": 17, "film_atoms_near_the_least": 6, "near_means_within_angstrom": 0.35}, "Ag–Pb": {"least_angstrom": 2.99, "mean_angstrom": 3.55, "film_atoms": 17, "film_atoms_near_the_least": 6, "near_means_within_angstrom": 0.35}}, "in_the_top_angstrom_of_a_cell_of_the_bare_face": "1 Pb and 2 F", "area_angstrom2": 122.7, "film_principal_strains": [0.0464, -0.041], "angle_as_laid_between_film_shortest_in_plane_bond_and_face_shortest_repeat_degrees": 21.1, "k_mesh": [3, 2, 1], "electron_barrier_with_HSE06_edges_eV": 2.5, "ceramic_HSE06_gap_on_its_mesh_eV": 5.75, "barrier_range_over_the_middle_atoms_eV": 0.42, "barrier_definition": "The bulk's HSE06 conduction edge, lined up on the electrostatic potential at the slab's middle atoms, less the slab's r²SCAN+rVV10 Fermi level. The range is the span of those atoms' line-ups. That span is between single sites of a thin, relaxed slab, and isn't the mean's error. In 173 test designs the innermost atoms alone moved the mean by at most about 0.25 eV.", "bulk_HSE06_and_r2SCAN_edges_seconds_on_16_CPUs": 18, "crystals": ["PbF₂ is indexed in Fm-3m, with a = 5.891 Å, as DFT relaxed it. It started from the Crystallography Open Database's entry 9014557, which PET-MAD relaxed first."], "structure_relaxed_by_PET_MAD": {"cell_angstrom": [[-8.331, 5.891, 0.0], [-4.165, -11.781, 0.0], [0.0, 0.0, 27.071]], "elements": ["F", "F", "F", "F", "F", "Pb", "Pb", "Pb", "Pb", "Pb", "F", "F", "F", "F", "F", "F", "F", "F", "F", "F", "Pb", "Pb", "Pb", "Pb", "Pb", "F", "F", "F", "F", "F", "F", "F", "F", "F", "F", "Pb", "Pb", "Pb", "Pb", "Pb", "F", "F", "F", "F", "F", "F", "F", "F", "F", "F", "Pb", "Pb", "Pb", "Pb", "Pb", "F", "F", "F", "F", "F", "Ag", "Ag", "Ag", "Ag", "Ag", "Ag", "Ag", "Ag", "Ag", "Ag", "Ag", "Ag", "Ag", "Ag", "Ag", "Ag", "Ag", "Ag", "Ag", "Ag", "Ag", "Ag", "Ag", "Ag", "Ag", "Ag", "Ag", "Ag", "Ag", "Ag", "Ag", "Ag", "Ag", "Ag", "Ag", "Ag", "Ag", "Ag", "Ag", "Ag", "Ag", "Ag", "Ag", "Ag", "Ag", "Ag", "Ag", "Ag", "Ag", "Ag", "Ag", "Ag", "Ag", "Ag", "Ag", "Ag", "Ag", "Ag", "Ag", "Ag", "Ag", "Ag", "Ag", "Ag", "Ag", "Ag", "Ag", "Ag"], "positions_angstrom": [[-6.249, -4.524, 5.55], [-6.249, 1.367, 5.55], [-2.083, -4.524, 5.55], [-2.083, 1.367, 5.55], [-10.414, -4.524, 5.55], [-8.324, -5.891, 5.5], [-8.324, -0.001, 5.5], [-4.159, -5.891, 5.5], [-4.159, -0.001, 5.5], [-12.49, -5.891, 5.5], [-6.249, -1.369, 5.549], [-10.414, -7.26, 5.549], [-2.084, -1.369, 5.549], [-6.249, -7.26, 5.549], [-10.414, -1.369, 5.549], [-8.331, -1.473, 7.384], [-8.331, 4.418, 7.384], [-4.165, -1.473, 7.384], [-8.331, -7.363, 7.384], [-4.165, -7.363, 7.384], [-6.248, -2.945, 7.384], [-6.248, 2.945, 7.384], [-2.083, -2.945, 7.384], [-6.248, -8.836, 7.384], [-10.413, -2.945, 7.384], [-8.331, -4.418, 7.384], [-8.331, 1.473, 7.384], [-4.165, -4.418, 7.384], [-4.165, 1.473, 7.384], [-4.165, -10.309, 7.384], [-6.22, -4.419, 9.715], [-6.255, 1.487, 9.714], [-2.088, -4.414, 9.76], [-2.07, 1.463, 9.734], [-10.43, -4.404, 9.736], [-8.322, -5.892, 9.715], [-8.322, 0.005, 9.766], [-4.173, -5.906, 9.767], [-4.175, -0.011, 9.718], [0.001, -0.005, 9.774], [-6.267, -1.483, 9.717], [-6.251, 4.418, 9.732], [-2.054, -1.498, 9.74], [-6.229, -7.39, 9.719], [-10.398, -1.487, 9.758], [-8.292, -1.481, 11.682], [-8.344, 4.375, 11.7], [-4.162, -1.569, 11.573], [-8.277, -7.401, 11.59], [-4.205, -7.454, 11.669], [-6.248, -2.955, 11.594], [-6.221, 2.947, 11.596], [-2.09, -2.948, 11.61], [-6.268, -8.853, 11.599], [-10.396, -2.955, 11.607], [-8.328, -4.353, 11.58], [-8.28, 1.534, 11.676], [-4.2, -4.44, 11.696], [-4.215, 1.481, 11.599], [-4.142, -10.293, 11.707], [-15.55, -0.735, 14.42], [-12.827, -1.736, 14.42], [-10.14, -2.806, 14.6], [-15.786, 2.02, 14.505], [-15.29, -3.507, 14.561], [-12.592, -4.533, 14.384], [-18.235, 0.314, 14.476], [-17.73, -5.215, 14.41], [-15.052, -6.272, 14.474], [-12.348, -7.306, 14.395], [-17.977, -2.448, 14.556], [-17.479, -7.971, 14.495], [-14.796, -9.045, 14.603], [-20.442, -4.213, 14.425], [-13.068, 1.034, 14.37], [-14.56, -11.817, 14.483], [-20.201, -6.98, 14.386], [-16.608, 0.588, 16.854], [-13.911, -0.441, 16.791], [-11.225, -1.488, 16.868], [-16.823, 3.374, 16.87], [-16.345, -2.173, 16.878], [-13.636, -3.214, 16.839], [-10.984, -4.277, 16.86], [-18.814, -3.929, 16.843], [-16.128, -4.96, 16.861], [-13.414, -5.985, 16.809], [-19.068, -1.145, 16.848], [-18.577, -6.684, 16.813], [-15.868, -7.721, 16.884], [-13.141, -8.756, 16.854], [-18.305, -9.463, 16.838], [-15.641, -10.512, 16.863], [-21.258, -5.643, 16.827], [-17.674, 1.917, 19.218], [-14.978, 0.877, 19.218], [-12.283, -0.162, 19.218], [-9.588, -1.202, 19.218], [-17.429, -0.856, 19.218], [-14.734, -1.895, 19.218], [-12.038, -2.934, 19.218], [-19.879, -2.588, 19.218], [-17.184, -3.628, 19.218], [-14.488, -4.667, 19.218], [-11.793, -5.707, 19.218], [-19.634, -5.36, 19.218], [-16.939, -6.4, 19.218], [-14.243, -7.439, 19.218], [-19.389, -8.132, 19.218], [-16.694, -9.172, 19.218], [-13.998, -10.211, 19.218], [-15.714, -0.624, 21.571], [-13.018, -1.664, 21.571], [-10.323, -2.704, 21.571], [-15.958, 2.148, 21.571], [-15.468, -3.396, 21.571], [-12.773, -4.436, 21.571], [-18.409, 0.415, 21.571], [-17.919, -5.129, 21.571], [-15.224, -6.169, 21.571], [-12.528, -7.208, 21.571], [-18.164, -2.357, 21.571], [-17.674, -7.901, 21.571], [-14.978, -8.941, 21.571], [-20.614, -4.09, 21.571], [-13.263, 1.108, 21.571], [-14.733, -11.713, 21.571], [-20.369, -6.862, 21.571]]}, "structure_relaxed_by_DFT": {"cell_angstrom": [[-8.331, 5.891, 0.0], [-4.165, -11.781, 0.0], [0.0, 0.0, 27.071]], "elements": ["F", "F", "F", "F", "F", "Pb", "Pb", "Pb", "Pb", "Pb", "F", "F", "F", "F", "F", "F", "F", "F", "F", "F", "Pb", "Pb", "Pb", "Pb", "Pb", "F", "F", "F", "F", "F", "F", "F", "F", "F", "F", "Pb", "Pb", "Pb", "Pb", "Pb", "F", "F", "F", "F", "F", "F", "F", "F", "F", "F", "Pb", "Pb", "Pb", "Pb", "Pb", "F", "F", "F", "F", "F", "Ag", "Ag", "Ag", "Ag", "Ag", "Ag", "Ag", "Ag", "Ag", "Ag", "Ag", "Ag", "Ag", "Ag", "Ag", "Ag", "Ag", "Ag", "Ag", "Ag", "Ag", "Ag", "Ag", "Ag", "Ag", "Ag", "Ag", "Ag", "Ag", "Ag", "Ag", "Ag", "Ag", "Ag", "Ag", "Ag", "Ag", "Ag", "Ag", "Ag", "Ag", "Ag", "Ag", "Ag", "Ag", "Ag", "Ag", "Ag", "Ag", "Ag", "Ag", "Ag", "Ag", "Ag", "Ag", "Ag", "Ag", "Ag", "Ag", "Ag", "Ag", "Ag", "Ag", "Ag", "Ag", "Ag", "Ag", "Ag"], "positions_angstrom": [[-6.249, -4.524, 5.55], [-6.249, 1.367, 5.55], [-2.083, -4.524, 5.55], [-2.083, 1.367, 5.55], [-10.414, -4.524, 5.55], [-8.324, -5.891, 5.5], [-8.324, -0.001, 5.5], [-4.159, -5.891, 5.5], [-4.159, -0.001, 5.5], [-12.49, -5.891, 5.5], [-6.249, -1.369, 5.549], [-10.414, -7.26, 5.549], [-2.084, -1.369, 5.549], [-6.249, -7.26, 5.549], [-10.414, -1.369, 5.549], [-8.331, -1.473, 7.384], [-8.331, 4.418, 7.384], [-4.165, -1.473, 7.384], [-8.331, -7.363, 7.384], [-4.165, -7.363, 7.384], [-6.248, -2.945, 7.384], [-6.248, 2.945, 7.384], [-2.083, -2.945, 7.384], [-6.248, -8.836, 7.384], [-10.413, -2.945, 7.384], [-8.331, -4.418, 7.384], [-8.331, 1.473, 7.384], [-4.165, -4.418, 7.384], [-4.165, 1.473, 7.384], [-4.165, -10.309, 7.384], [-6.224, -4.416, 9.683], [-6.248, 1.482, 9.686], [-2.096, -4.401, 9.72], [-2.065, 1.48, 9.701], [-10.437, -4.398, 9.713], [-8.327, -5.888, 9.702], [-8.324, 0.004, 9.747], [-4.169, -5.904, 9.754], [-4.165, -0.011, 9.705], [0.002, -0.003, 9.777], [-6.265, -1.481, 9.682], [-6.262, 4.405, 9.699], [-2.052, -1.502, 9.715], [-6.24, -7.38, 9.692], [-10.399, -1.497, 9.721], [-8.303, -1.482, 11.634], [-8.334, 4.384, 11.675], [-4.162, -1.561, 11.535], [-8.308, -7.411, 11.542], [-4.184, -7.442, 11.619], [-6.246, -2.95, 11.571], [-6.222, 2.941, 11.574], [-2.091, -2.954, 11.589], [-6.271, -8.843, 11.577], [-10.396, -2.948, 11.589], [-8.329, -4.348, 11.537], [-8.308, 1.537, 11.613], [-4.188, -4.426, 11.65], [-4.185, 1.499, 11.554], [-4.154, -10.287, 11.68], [-15.532, -0.713, 14.457], [-12.82, -1.722, 14.436], [-10.134, -2.784, 14.564], [-15.775, 2.052, 14.493], [-15.282, -3.482, 14.536], [-12.587, -4.512, 14.397], [-18.223, 0.334, 14.47], [-17.737, -5.2, 14.448], [-15.049, -6.249, 14.472], [-12.343, -7.285, 14.398], [-17.975, -2.43, 14.532], [-17.48, -7.961, 14.488], [-14.792, -9.02, 14.564], [-20.437, -4.184, 14.441], [-13.072, 1.044, 14.397], [-14.553, -11.794, 14.477], [-20.192, -6.953, 14.406], [-16.615, 0.618, 16.816], [-13.911, -0.419, 16.789], [-11.224, -1.466, 16.824], [-16.832, 3.399, 16.826], [-16.354, -2.149, 16.834], [-13.643, -3.191, 16.807], [-10.988, -4.252, 16.815], [-18.819, -3.901, 16.814], [-16.129, -4.932, 16.821], [-13.42, -5.96, 16.782], [-19.073, -1.121, 16.807], [-18.58, -6.663, 16.798], [-15.874, -7.697, 16.834], [-13.151, -8.728, 16.814], [-18.31, -9.438, 16.808], [-15.644, -10.484, 16.817], [-21.266, -5.616, 16.8], [-17.677, 1.895, 19.141], [-14.982, 0.856, 19.141], [-12.286, -0.184, 19.141], [-9.591, -1.224, 19.141], [-17.432, -0.877, 19.141], [-14.736, -1.917, 19.141], [-12.041, -2.956, 19.141], [-19.882, -2.61, 19.141], [-17.187, -3.649, 19.141], [-14.491, -4.689, 19.141], [-11.796, -5.728, 19.141], [-19.637, -5.382, 19.141], [-16.942, -6.421, 19.141], [-14.246, -7.461, 19.141], [-19.392, -8.154, 19.141], [-16.697, -9.193, 19.141], [-14.001, -10.233, 19.141], [-15.716, -0.646, 21.494], [-13.021, -1.686, 21.494], [-10.326, -2.725, 21.494], [-15.962, 2.126, 21.494], [-15.472, -3.418, 21.494], [-12.776, -4.458, 21.494], [-18.412, 0.394, 21.494], [-17.922, -5.151, 21.494], [-15.226, -6.19, 21.494], [-12.531, -7.23, 21.494], [-18.167, -2.379, 21.494], [-17.677, -7.923, 21.494], [-14.982, -8.962, 21.494], [-20.617, -4.111, 21.494], [-13.266, 1.086, 21.494], [-14.736, -11.734, 21.494], [-20.372, -6.883, 21.494]]}, "run_times": ["search of a film's placings with PET-MAD (128 atoms): 86 s on 16 vCPUs (AMD EPYC).", "r²SCAN+rVV10 relaxation of a slab, 5 runs (60 to 128 atoms): 52 to 214 s each on 16 vCPUs (AMD EPYC, Intel Xeon).", "r²SCAN+rVV10 levels of a slab (128 atoms): 92 s on 16 vCPUs (AMD EPYC)."]}